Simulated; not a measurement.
{"material": "amorphous Zr₅₉Hf₃₁Nb₁₀ oxide", "family": "amorphous high-κ oxides", "design": {"base": "Zr", "second": "Hf", "second_percent": 31, "third": "Nb", "third_percent": 10, "fourth": null, "fourth_percent": 0, "nitrogen": 0}, "nominal_atomic_percent": {"Hf": 10.16, "Nb": 3.28, "O": 67.21, "Zr": 19.34}, "method": "The learned potential PET-MAD-S 1.6 cooled 6 melts of about 101 atoms (starting temperature 3900 to 4400 K) at 85 to 97 K/ps, with its pressure corrected to DFT's, to 45% of their starting temperature, and then to 300 K in a few ps. r²SCAN+rVV10 then relaxed each glass's atoms and volume at 0 K. Springs kept the hot anions from pairing. So fast a quench leaves more disorder than a real glass has, and the composition may really crystallise or unmix. VASP then calculated the cells in r²SCAN+rVV10 at one k-point, without spin. A cell counts as relaxed if no force is over 0.15 eV/Å. A learned potential proposes how the ions follow a strain or a field, and directions in which it slides are pinned. That can leave one cell's modulus a fifth too high. The moduli are Voigt's averages, an upper bound. Neighbours are counted within 1.32 times the cation's usual distance to its three nearest anions, and their means are over the cations. The mean bond length averages each kind of bond's median. The formation energy is from the elements' crystals and molecules, whose runs had their own cutoff and k-meshes, with no correction. The electrons' responses are plain r²SCAN's. The spectrum is of independent electrons on a finer mesh, with the empty bands raised by HSE06's shift. Tauc's line is fitted where α is 30,000 to 200,000 per cm, and no gap is given where it ends well below the cells' lowest transitions. The index is at 633 nm, from ε∞ in a finite field, with that spectrum's dispersion.", "check_against_measurements": {"summary": "Against measurements on dense films and bulk glasses of oxides and oxynitrides, this method's mean error, and its root-mean-square error in a change, were: density 1% low and 5% (45 cases); Young's modulus 18% low and 21% (29 cases); index 1% high and 3% (34 cases); dielectric constant κ 3% low and 37% (76 cases); Tauc gap 13% low and 23% (31 cases, and 1 with no value). Over amorphous materials of all sorts, they were 1% high and 2% for 50 bond lengths, and 1% high and 13% for 53 coordination numbers. No formation energy or thermal conductivity was compared.", "properties": {"density": {"bar": "met", "least_change_taken_as_resolved": "12%"}, "Young's modulus": {"bar": "missed, with an error in a change of 21% (23% among films), against a bar of 11% and 64% for predicting no change", "least_change_taken_as_resolved": "26%"}, "refractive index": {"bar": "missed, with an error in a change of 4.1% among films, against a bar of 3.5% and 19% for predicting no change", "least_change_taken_as_resolved": "7%"}, "dielectric constant κ": {"bar": "missed, with an error in a change of 37% (45% among films), against a bar of 15% and 90% for predicting no change", "least_change_taken_as_resolved": "57%"}, "Tauc gap": {"bar": "missed, with an error in a change of 23%, against a bar of 9% and 39% for predicting no change", "least_change_taken_as_resolved": "26%"}, "mean bond length": {"bar": "missed, with an error in a change of 2.7% among films, against a bar of 2% and 22% for predicting no change", "least_change_taken_as_resolved": "4%"}, "mean coordination number": {"bar": "missed, with an error in a change of 13% (15% among films), against a bar of 10% and 69% for predicting no change", "least_change_taken_as_resolved": "17%"}}}, "known_limit": "In the comparison with measurements, five of nine films with much La or Zr had a calculated κ of 1.6 to 1.8 times the measured one, though two of LaLuO₃ had a third too little. So a rise in κ that comes from adding either may not be real.", "density_g_per_cm3": {"mean": 6.69, "standard_error": 0.061, "cells": 6}, "youngs_modulus_gpa": {"mean": 140.658, "standard_error": 7.989, "cells": 6}, "refractive_index": {"mean": 2.19, "standard_error": 0.004, "cells": 4}, "static_dielectric_constant": {"mean": 23.632, "standard_error": 0.422, "cells": 4}, "tauc_gap_ev": {"mean": 4.487, "standard_error": 0.069, "cells": 4}, "mean_coordination": {"mean": 6.492, "standard_error": 0.077, "cells": 6}, "mean_bond_length_angstrom": {"mean": 2.116, "standard_error": 0.004, "cells": 6}, "formation_energy_ev_per_atom": {"mean": -3.587, "standard_error": 0.011, "cells": 6}, "reuss_lower_bound_on_youngs_modulus_gpa": 128.279, "neighbours": {"Hf": {"O": {"number": 6.387, "median_distance_angstrom": 2.109}}, "Nb": {"O": {"number": 6.0, "median_distance_angstrom": 1.989}}, "O": {"Hf": {"number": 0.971, "median_distance_angstrom": 2.109}, "Nb": {"number": 0.294, "median_distance_angstrom": 1.989}, "Zr": {"number": 1.902, "median_distance_angstrom": 2.139}}, "Zr": {"O": {"number": 6.632, "median_distance_angstrom": 2.139}}}, "spectrum": {"note": "Near and below the gap it includes the defect states that so fast a quench leaves.", "photon_energy_ev": [3.5, 4.0, 4.5, 5.0, 5.5, 6.0, 6.5, 7.0, 7.5], "epsilon_2": [0.0, 0.0, 0.018, 0.303, 0.968, 1.977, 3.399, 4.693, 5.46]}, "notes_on_the_results": {"remarks": ["HSE06's highest filled and lowest empty levels at Γ, which may be a defect's, lie 4.57, 4.47, 4.44, 4.44 eV apart in the cells. It puts the six levels on each side of the gap 1.11 eV further apart, on average, than r²SCAN does.", "Tauc's line is fitted to the cells' mean r²SCAN spectrum of independent electrons, raised by that much, where α is 30,000 to 200,000 cm⁻¹. α first reaches 10,000 cm⁻¹ at 4.80 eV and 100,000 cm⁻¹ at 5.50 eV.", "The cells' own indices are 2.189, 2.201, 2.189, 2.181, and those cells' mean density is 6.685 g/cm³."]}, "run_times": ["melt and quench on the learned potential PET-MAD-S 1.6 (with VASP's single points, to correct its pressure), 6 runs (100 to 104 atoms): 7,300 to 7,951 s each on 4 vCPUs (AMD EPYC).", "r²SCAN+rVV10 relaxation in VASP, 6 runs (100 to 104 atoms): 405 to 1,058 s each on 16 vCPUs (AMD EPYC, Intel Xeon).", "r²SCAN response to a field in VASP, 4 runs (100 to 104 atoms): 2,200 to 3,147 s each on 16 vCPUs (AMD EPYC).", "r²SCAN+rVV10 force constants in VASP, 4 runs (100 to 104 atoms): 587 to 880 s each on 16 vCPUs (AMD EPYC, Intel Xeon).", "r²SCAN+rVV10 elastic constants in VASP, 6 runs (100 to 104 atoms): 983 to 1,714 s each on 16 vCPUs (AMD EPYC, Intel Xeon).", "HSE06 levels in VASP, 4 runs (100 to 104 atoms): 319 to 620 s each on 16 vCPUs (AMD EPYC).", "r²SCAN optical spectrum in VASP, 4 runs (100 to 104 atoms): 980 to 1,721 s each on 16 vCPUs (AMD EPYC)."]}